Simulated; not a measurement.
{"material": "amorphous SiO₂/largely crystalline HfO₂ with an oxide layer of 75% Tc and 25% Ge", "family": "dipole layers between amorphous silica and largely crystalline hafnia", "design": {"dopant": "Ge", "codopant": "Tc", "share": 75}, "added_cations_1e14_per_cm2": {"Ge": 1.81, "Tc": 5.44}, "method": "Learned potentials made this structure. NEP89 quenched the two films, and PET-MAD relaxed them, and then, with every mass set to 25 u, melted the middle of the stack at 5000 K, held it at 3200 K for 4.5 ps, cooled it to 1400 K in 9 ps and then to 100 K, and relaxed it. r²SCAN at 500 eV (PAW, Γ point, dipole correction) then relaxed it for up to 12 steps, towards 0.12 eV/Å. Atoms tagged 0 stayed where the potentials put them, and those tagged 2 moved as one body. The undoped stacks' and crystalline oxides' values were calculated beforehand in the DFT code, with the same PAW files. A threshold shift is the vacuum step of a blank, which is the same stack with a layer of HfO₂, less this stack's. In trials with Tc alone, no chain of bonds joined the silica to the hafnia in 8 of 11 cells. The shift of such a cell is that of two separate faces with the oxide between them, and not of a bonded gate stack.", "check_against_measurements": "This method missed its check: for six elements, differences between mean shifts were 0.32 V off, where 0.25 was allowed and predicting no change gives 0.44. That supports a large change's direction, and not its size. The other quantities are unchecked. No measured shift was compared for Ge. No measured shift was compared for Tc.", "limits": "There is no silicon channel, gate metal or fixed charge, and the layer was put at the interface by hand. The potentials have no explicit long-range electrostatics. PET-MAD's energies favour large dipoles more than r²SCAN's do, so it probably exaggerates differences between layers. The slab's free faces can set its gap. The melt's height is fixed by an assumed volume for each oxide, which the added thickness mostly repeats.", "note": "This is one small glass. Its step scatters from glass to glass by 0.6 to 1.2 V, depending on the layer, so only the mean of many is a prediction. A state's shares are as the DFT code divides it among the atoms, and another division would give other shares.", "zero_of_the_shifts": "The blank only adds HfO₂ to HfO₂, which should shift nothing, yet its vacuum step lies 0.26 ± 0.05 V from that of the stack with no layer, for an unknown cause. So the zero of these shifts is unsure by about that much, and those from the blank were mostly more negative than the measured ones.", "r2SCAN": {"vacuum_step_hafnia_less_silica_eV": -0.403, "slab_gap_eV": 1.476, "highest_filled_state_shares": {"Si": 0.0, "O": 0.95, "Hf": 0.05, "Ge": 0.0, "Tc": 0.0}, "lowest_empty_state_shares": {"Si": 0.0, "O": 0.49, "Hf": 0.01, "Ge": 0.02, "Tc": 0.49}, "threshold_shift_V": -1.141, "largest_force_left_eV_per_angstrom": 0.154, "dopants": {"Ge": {"effective_coordination_number": 4.39, "oxygen_bond_angstrom": 1.782, "share_of_its_oxygens_on_Si": 0.33, "share_of_its_oxygens_on_Hf": 0.56}, "Tc": {"effective_coordination_number": 3.9, "oxygen_bond_angstrom": 1.718, "share_of_its_oxygens_on_Si": 0.04, "share_of_its_oxygens_on_Hf": 0.4}}, "Si_O_Si_bridges": 46, "oxygens_on_one_Si": 4, "O_O_bonds": 0}, "structure_from_the_learned_potentials": {"cell_angstrom": [10.5, 10.5, 32.0], "elements": "Si O Si Si Si O O O O Si O O Si O O O O O Si O O Si O O Si Si O Si O Si O O O O Si O O Si O Si O O O Si Si O Si Si Si O Si O O O Si O O O O O O O O Si O O O O O Si O O Hf O Hf O O O O O O Hf O O O Hf Hf O Hf O O Hf Hf Hf O O Hf O Hf O O Hf Hf Hf O Hf O O O Hf O O Hf Hf Hf O O O O O O Hf O O Hf O O O O O O O O O O Hf O O Hf Hf O O O O O Ge Tc O O O O O O O Tc O O O O O Tc O Ge O O O Tc Tc O O O O O O O Tc O", "tags": "000010011100010000011100110110011101101110000110110000111001101111001000221212122212212122222111211121122122221122122121122111222221111112111111111111111111111111111111111111111", "positions_angstrom": [[8.664, 9.329, 6.458], [10.185, 8.838, 6.397], [7.684, 6.596, 6.311], [7.259, 2.282, 8.737], [7.797, 7.834, 11.862], [2.057, 10.131, 6.379], [5.978, 1.662, 7.943], [2.853, 5.213, 11.821], [3.842, 9.686, 12.835], [2.753, 2.359, 9.314], [9.453, 3.037, 5.464], [3.985, 9.291, 7.854], [4.941, 5.082, 6.484], [9.956, 1.777, 11.493], [10.035, 4.465, 7.713], [1.264, 8.725, 8.442], [8.048, 9.364, 7.978], [1.68, 3.224, 8.51], [7.469, 8.053, 8.777], [6.562, 8.763, 12.416], [3.254, 7.587, 9.634], [2.246, 9.83, 12.425], [6.226, 5.941, 5.968], [8.746, 0.332, 5.847], [5.23, 4.338, 9.369], [4.386, 5.678, 11.929], [8.416, 2.32, 7.621], [8.348, 1.971, 11.558], [4.125, 3.177, 9.605], [5.539, 1.998, 6.397], [4.389, 0.881, 6.127], [0.458, 6.034, 12.654], [0.68, 7.583, 10.684], [7.748, 1.558, 10.104], [3.386, 0.126, 7.168], [2.06, 1.964, 10.698], [0.687, 4.845, 10.241], [2.026, 5.938, 6.331], [7.788, 0.935, 12.693], [4.961, 8.779, 12.04], [6.731, 3.742, 9.227], [6.88, 1.986, 5.474], [7.811, 8.13, 5.71], [4.512, 8.522, 9.155], [0.859, 4.606, 8.627], [1.057, 3.478, 12.545], [1.017, 1.978, 11.924], [1.22, 8.806, 6.821], [1.257, 4.902, 11.789], [5.19, 5.404, 10.561], [9.922, 4.499, 6.084], [8.8, 5.603, 5.689], [1.813, 5.718, 7.932], [5.887, 7.891, 8.636], [0.286, 7.61, 12.272], [7.918, 9.872, 15.126], [9.264, 2.763, 18.315], [4.932, 5.23, 8.088], [3.539, 5.602, 5.866], [2.146, 9.677, 10.796], [1.56, 0.749, 12.851], [0.9, 5.006, 5.568], [4.933, 9.324, 10.504], [1.832, 8.37, 9.878], [7.97, 8.122, 10.285], [9.261, 8.138, 12.512], [4.967, 3.49, 6.173], [1.839, 7.519, 6.078], [1.334, 8.603, 13.028], [8.409, 1.913, 6.05], [7.998, 6.759, 7.925], [3.024, 1.074, 8.412], [6.317, 5.193, 25.01], [7.429, 3.443, 24.72], [4.534, 10.472, 22.366], [10.15, 10.441, 24.522], [0.731, 3.465, 20.915], [7.759, 1.694, 26.534], [8.77, 1.704, 22.615], [4.95, 1.69, 26.486], [10.149, 3.436, 24.518], [3.653, 10.44, 26.109], [0.661, 6.96, 20.92], [2.181, 10.44, 24.717], [7.43, 10.445, 24.72], [1.991, 8.713, 21.201], [1.065, 1.69, 24.999], [3.47, 5.209, 22.647], [1.067, 8.69, 25.002], [2.509, 8.691, 26.532], [2.508, 1.693, 26.525], [8.905, 3.44, 26.107], [1.067, 5.189, 25.0], [9.917, 3.439, 22.384], [5.605, 0.58, 20.668], [6.548, 7.258, 14.552], [6.318, 8.694, 25.008], [7.526, 6.246, 12.029], [9.922, 6.932, 22.428], [6.029, 5.224, 22.902], [4.901, 10.443, 24.526], [4.586, 6.891, 22.337], [2.018, 5.17, 21.151], [8.904, 10.443, 26.109], [7.761, 5.191, 26.536], [1.991, 1.692, 21.061], [10.203, 1.691, 26.478], [4.951, 5.192, 26.484], [2.179, 6.94, 24.718], [6.315, 1.694, 25.009], [6.045, 1.639, 22.878], [0.791, 5.201, 22.857], [3.653, 6.939, 26.11], [3.651, 3.44, 26.109], [9.872, 10.463, 22.425], [10.148, 6.939, 24.518], [4.951, 8.69, 26.482], [0.796, 8.7, 22.881], [2.508, 5.19, 26.53], [9.126, 7.22, 15.261], [8.109, 10.304, 21.06], [8.907, 6.941, 26.11], [7.761, 8.697, 26.535], [3.469, 1.673, 22.624], [4.552, 3.424, 22.408], [5.987, 3.414, 20.997], [4.9, 6.941, 24.525], [10.203, 5.188, 26.475], [4.9, 3.441, 24.526], [2.18, 3.442, 24.713], [10.203, 8.686, 26.478], [2.128, 1.089, 16.228], [8.794, 8.639, 22.741], [7.131, 9.075, 18.19], [0.611, 10.411, 20.901], [6.534, 7.143, 19.022], [3.118, 10.401, 20.875], [7.429, 6.944, 24.725], [7.27, 1.781, 21.224], [7.218, 5.046, 21.235], [8.483, 3.422, 20.827], [8.025, 7.222, 20.747], [3.936, 2.863, 17.324], [3.533, 8.681, 22.653], [1.305, 3.616, 16.967], [7.03, 4.778, 12.801], [9.008, 4.414, 18.311], [6.094, 8.666, 22.767], [2.386, 5.5, 18.922], [0.774, 1.684, 22.828], [1.944, 1.701, 18.999], [5.987, 8.786, 20.227], [8.778, 5.252, 22.527], [7.49, 5.186, 19.076], [6.152, 10.349, 18.979], [5.282, 4.787, 12.994], [4.45, 7.252, 12.254], [8.886, 4.879, 16.671], [10.309, 5.23, 18.984], [2.416, 6.951, 16.643], [7.904, 0.951, 14.551], [7.138, 1.269, 18.905], [7.418, 8.731, 21.56], [7.829, 3.455, 12.004], [6.593, 1.772, 15.209], [4.632, 7.218, 18.233], [7.682, 6.409, 15.435], [2.332, 2.322, 17.362], [3.155, 6.987, 20.877], [3.187, 3.457, 20.882], [4.806, 0.01, 18.023], [9.314, 1.736, 15.01], [7.008, 6.614, 17.037], [5.639, 6.27, 20.623], [7.661, 4.827, 14.466], [2.87, 7.01, 18.243], [2.072, 8.385, 18.921]]}, "structure_after_r2SCAN": {"cell_angstrom": [10.5, 10.5, 32.0], "elements": "Si O Si Si Si O O O O Si O O Si O O O O O Si O O Si O O Si Si O Si O Si O O O O Si O O Si O Si O O O Si Si O Si Si Si O Si O O O Si O O O O O O O O Si O O O O O Si O O Hf O Hf O O O O O O Hf O O O Hf Hf O Hf O O Hf Hf Hf O O Hf O Hf O O Hf Hf Hf O Hf O O O Hf O O Hf Hf Hf O O O O O O Hf O O Hf O O O O O O O O O O Hf O O Hf Hf O O O O O Ge Tc O O O O O O O Tc O O O O O Tc O Ge O O O Tc Tc O O O O O O O Tc O", "tags": "000010011100010000011100110110011101101110000110110000111001101111001000221212122212212122222111211121122122221122122121122111222221111112111111111111111111111111111111111111111", "positions_angstrom": [[8.664, 9.329, 6.458], [10.185, 8.838, 6.397], [7.684, 6.596, 6.311], [7.259, 2.282, 8.737], [7.798, 7.78, 11.89], [2.057, 10.131, 6.379], [5.978, 1.662, 7.943], [2.872, 5.14, 11.838], [3.841, 9.648, 12.838], [2.758, 2.362, 9.312], [9.453, 3.037, 5.464], [3.985, 9.291, 7.854], [4.941, 5.082, 6.484], [9.975, 1.737, 11.45], [10.035, 4.465, 7.713], [1.264, 8.725, 8.442], [8.048, 9.364, 7.978], [1.68, 3.224, 8.51], [7.469, 8.053, 8.777], [6.547, 8.661, 12.484], [3.253, 7.586, 9.628], [2.254, 9.811, 12.43], [6.226, 5.941, 5.968], [8.746, 0.332, 5.847], [5.236, 4.336, 9.368], [4.399, 5.626, 11.955], [8.416, 2.32, 7.621], [8.368, 1.918, 11.531], [4.134, 3.172, 9.592], [5.539, 1.998, 6.397], [4.389, 0.881, 6.127], [0.488, 6.02, 12.652], [0.675, 7.582, 10.679], [7.75, 1.523, 10.08], [3.386, 0.126, 7.168], [2.083, 1.968, 10.703], [0.7, 4.842, 10.242], [2.026, 5.938, 6.331], [7.818, 0.862, 12.656], [4.957, 8.722, 12.066], [6.738, 3.741, 9.222], [6.88, 1.986, 5.474], [7.811, 8.13, 5.71], [4.512, 8.522, 9.155], [0.859, 4.606, 8.627], [1.028, 3.454, 12.542], [1.024, 1.957, 11.917], [1.22, 8.806, 6.821], [1.268, 4.874, 11.794], [5.199, 5.381, 10.577], [9.922, 4.499, 6.084], [8.8, 5.603, 5.689], [1.813, 5.718, 7.932], [5.887, 7.891, 8.636], [0.292, 7.59, 12.269], [8.044, 9.712, 15.057], [9.307, 1.689, 18.29], [4.932, 5.23, 8.088], [3.539, 5.602, 5.866], [2.151, 9.67, 10.798], [1.576, 0.735, 12.843], [0.9, 5.006, 5.568], [4.951, 9.28, 10.529], [1.831, 8.366, 9.88], [7.938, 8.078, 10.304], [9.265, 8.098, 12.528], [4.967, 3.49, 6.173], [1.839, 7.519, 6.078], [1.335, 8.589, 13.019], [8.409, 1.913, 6.05], [7.998, 6.759, 7.925], [3.024, 1.074, 8.412], [6.609, 3.852, 25.394], [7.721, 2.102, 25.104], [4.814, 9.136, 22.761], [10.442, 9.1, 24.906], [1.005, 2.156, 21.278], [8.051, 0.353, 26.918], [9.058, 0.371, 22.981], [5.242, 0.35, 26.87], [10.441, 2.095, 24.902], [3.945, 9.099, 26.493], [0.934, 5.583, 21.307], [2.473, 9.099, 25.101], [7.722, 9.104, 25.105], [2.27, 7.375, 21.593], [1.357, 0.349, 25.383], [3.766, 3.877, 23.037], [1.359, 7.35, 25.386], [2.801, 7.35, 26.916], [2.8, 0.352, 26.909], [9.197, 2.1, 26.491], [1.359, 3.848, 25.384], [10.199, 2.116, 22.753], [5.869, -0.724, 21.027], [6.797, 7.053, 15.004], [6.61, 7.354, 25.392], [7.566, 6.191, 12.087], [10.206, 5.59, 22.824], [6.338, 3.896, 23.259], [5.193, 9.102, 24.91], [4.869, 5.549, 22.722], [2.306, 3.828, 21.558], [9.196, 9.102, 26.493], [8.053, 3.851, 26.92], [2.287, 0.36, 21.453], [10.495, 0.35, 26.863], [5.243, 3.851, 26.869], [2.471, 5.6, 25.102], [6.607, 0.353, 25.394], [6.331, 0.304, 23.252], [1.074, 3.857, 23.25], [3.945, 5.599, 26.494], [3.943, 2.1, 26.493], [10.153, 9.127, 22.811], [10.44, 5.598, 24.902], [5.243, 7.349, 26.866], [1.084, 7.352, 23.26], [2.8, 3.849, 26.915], [9.256, 6.597, 15.934], [8.372, 8.963, 21.444], [9.199, 5.6, 26.494], [8.053, 7.356, 26.92], [3.756, 0.333, 23.015], [4.853, 2.086, 22.794], [6.273, 2.094, 21.367], [5.192, 5.6, 24.91], [10.495, 3.848, 26.859], [5.192, 2.1, 24.911], [2.472, 2.101, 25.098], [10.495, 7.345, 26.862], [2.821, -0.228, 16.659], [9.081, 7.301, 23.128], [7.433, 7.754, 18.599], [0.888, 9.067, 21.291], [6.721, 5.864, 19.393], [3.401, 9.063, 21.269], [7.721, 5.603, 25.11], [7.57, 0.474, 21.598], [7.515, 3.728, 21.581], [8.76, 2.106, 21.199], [8.287, 5.883, 21.123], [4.189, 1.838, 17.872], [3.822, 7.339, 23.035], [1.518, 2.125, 17.237], [7.066, 4.703, 12.805], [9.184, 3.353, 18.312], [6.383, 7.328, 23.148], [2.618, 4.128, 19.342], [1.058, 0.355, 23.199], [2.252, 0.385, 19.377], [6.267, 7.486, 20.619], [9.056, 3.924, 22.896], [7.77, 4.0, 19.316], [6.524, 9.078, 19.402], [5.321, 4.751, 13.012], [4.424, 7.202, 12.272], [8.972, 3.923, 16.718], [10.553, 4.054, 18.971], [2.615, 5.592, 17.075], [8.101, 0.794, 14.503], [7.54, -0.026, 19.323], [7.708, 7.383, 21.947], [7.842, 3.401, 11.957], [6.93, 1.712, 15.284], [4.805, 5.93, 18.654], [7.76, 5.893, 15.73], [2.701, 1.037, 17.774], [3.439, 5.652, 21.244], [3.478, 2.114, 21.289], [5.195, -1.24, 18.422], [9.614, 1.454, 14.805], [6.985, 5.52, 17.237], [5.907, 4.95, 20.98], [7.755, 4.582, 14.436], [3.054, 5.658, 18.678], [2.236, 7.026, 19.339]]}, "run_times": ["melt and quench of 2 cells with the learned potential PET-MAD, 64 runs (177 atoms): 2,318 to 9,558 s each on 4 vCPUs (AMD EPYC, Intel Xeon).", "r²SCAN relaxation, 124 runs (177 atoms): 171 to 2,116 s each on 16 vCPUs (AMD EPYC, Intel Xeon).", "HSE06 single point, 3 runs (177 atoms): 938 to 993 s each on 16 vCPUs (AMD EPYC)."]}